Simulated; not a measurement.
{"formula": "Zr4Co3Rh", "space_group": "R-3m", "property": "orbital make-up of the electronic states", "method": {"name": "r²SCAN, with Löwdin's projections of the states", "program": "our DFT code", "known_error": "In our tests on 61 crystals, our DFT code and VASP agreed within 0.05 eV on a centre and 1 point on a share nine times in ten, but another choice of orbitals often changes a share by 10 to 60% of itself, and typically moves a centre by 0.1 eV, or by 0.3 for an early metal's d and 0.7 for a metal's p."}, "notes": ["Our DFT code projects the states on free atoms' orbitals, made orthogonal by Löwdin's method, and our own script averages over energy, so counts and shares are approximate.", "A shell's centre is the mean energy of the middle 80% of its filled states, over all its element's atoms, and its marks are the means around their 10% and 90% points. Its count includes its share of the bonds, so a formally empty shell has one too.", "Energies are from the Fermi level, and states are counted down to −12 eV, or −17 for Zr 4d. A shell may have gaps between its marks, so its centre is a mean and needn't be a level. Weight in a distant band can pull a mark far out, and the centre too.", "Densities of states are of both spins, and are converged to about 5%, except beside narrow peaks and in dips. Those at the Fermi level are averaged over about 0.1 eV, so beside a steep edge they take in its tail.", "The rest of the states lies in shells that aren't named, such as most elements' outer s, or in no orbital, as between the atoms. Most metals' empty p shells aren't projected on, so their neighbours' counts and shares take in part of that weight.", "The remaining notes are on the crystal's structure and ground state.", "r²SCAN puts the magnetic metals Cr, Fe and Co too low in energy beside many of their compounds, so one that has been made can seem unstable, most of all where that element is among its competing phases.", "r²SCAN can give a metal moments that are too large, or that the real one lacks, and can choose the wrong order."], "values": {"filled_shells": {"Zr 4d": {"electrons_per_atom": 3.1, "centre_eV": -2.51, "lower_mark_eV": -4.4, "upper_mark_eV": -0.5}, "Co 3d": {"electrons_per_atom": 7.7, "centre_eV": -2.51, "lower_mark_eV": -3.9, "upper_mark_eV": -1.4}, "Rh 4d": {"electrons_per_atom": 8.2, "centre_eV": -3.45, "lower_mark_eV": -4.4, "upper_mark_eV": -2.1}}, "states_at_the_fermi_level_per_eV_per_atom": 0.59, "mean_states_per_eV_per_atom_in_ranges_from_the_fermi_level": {"−1.5 to 0 eV": 0.68, "−0.3 to 0 eV": 0.52, "0 to 0.3 eV": 0.67, "0 to 1.5 eV": 1.06}, "shares_at_the_fermi_level_percent": {"Zr 4d": 64, "Co 3d": 15, "Rh 4d": 4, "the rest": 17}, "states_at_the_fermi_level_per_eV_per_atom_of_its_element": {"Zr 4d": 0.75, "Co 3d": 0.24, "Rh 4d": 0.19}}, "structure": {"cell": {"a": 4.568, "c": 22.427}, "sites": [["Zr", "6c", 0, 0, 0.1233], ["Zr", "6c", 0, 0, 0.3731], ["Co", "3a", 0, 0, 0], ["Co", "6c", 0, 0, 0.2506], ["Rh", "3b", 0, 0, 0.5]], "relaxed_in": "r²SCAN", "starting_structure": "a calculated one from the Alexandria database"}, "ground_state": {"method": "r²SCAN", "program": "our DFT code", "energy_above_hull_meV_per_atom": 18, "magnetic_order": "ferromagnetic"}, "notes_on_the_results": {"notes": ["Within 1.5 eV of the Fermi level the density of states, per eV and atom and averaged over about 0.1 eV, is highest (2.02) at +1.40 eV. Within 1.5 eV of the Fermi level it is lowest (0.49) at −1.00 eV."]}, "run_times": {"this_property": ["Our DFT code, r²SCAN single point with density of states (8 atoms, 9×9×9 k-mesh, 17×17×17 k-mesh for the density of states, spin-polarised): 42 s on 16 vCPUs (AMD EPYC)."]}}